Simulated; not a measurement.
{"formula": "Zn2Sn3O8", "space_group": "P6_3mc", "property": "piezoelectric response", "method": {"name": "r²SCAN, from the Berry phases and stresses of strained cells, the Born charges and the vibrations at Γ, at 0 K", "program": "dft", "known_error": "In our tests of r²SCAN on three crystals like wurtzite, d₃₃ was 2 to 20% from the measured one, and a soft crystal's coefficients, or those whose electrons' and atoms' parts largely cancel, can be much further off."}, "notes": ["The coefficients are the independent ones of one domain, in Voigt's notation, with x along a and y in the plane of a and b. e is for a held strain, and d for a free crystal. Both change sign in the inverted crystal.", "The values leave out spin–orbit coupling.", "The remaining notes are on the crystal's structure and ground state.", "The gap of an oxide of Zn, Cd, In or tetravalent Sn in r²SCAN is often half the real one."], "caution": "Some of these results are doubtful; see the notes after them.", "values": {"largest_longitudinal_e_C_per_m2": 0.24, "largest_longitudinal_d_pC_per_N": 2.3, "largest_shear_d_pC_per_N": 5.2, "size_of_hydrostatic_d_pC_per_N": 1.4, "largest_longitudinal_g_mV_m_per_N": 23.7, "largest_thickness_coupling_k2_percent": 0.3, "largest_shear_thickness_coupling_k2_percent": 0.9, "largest_clamped_film_e31f_C_per_m2": 0.15, "largest_harvesting_figure_GPa": 0.25, "e_C_per_m2": {"e15": -0.15, "e31": -0.19, "e33": -0.17}, "d_pC_per_N": {"d15": -5.2, "d31": -0.3, "d33": -0.8}, "elastic_constants_GPa": {"C11": 308, "C12": 131, "C13": 85.2, "C33": 153, "C44": 29.6}}, "structure": {"cell": {"a": 6.249, "c": 9.31}, "sites": [["Zn", "2b", "1/3", "2/3", 0], ["Zn", "2b", "1/3", "2/3", 0.3648], ["Sn", "6c", 0.1641, 0.8359, 0.6609], ["O", "2a", 0, 0, 0.0473], ["O", "2b", "1/3", "2/3", 0.7789], ["O", "6c", 0.1661, 0.8339, 0.267], ["O", "6c", 0.484, 0.516, 0.5357]], "relaxed_in": "r²SCAN", "starting_structure": "a calculated one from the Materials Project"}, "ground_state": {"method": "r²SCAN", "program": "dft", "energy_above_hull_meV_per_atom": 84, "magnetic_order": "none"}, "notes_on_the_results": {"notes": ["The longitudinal e is largest in size along any direction 45° from c, at −0.24 C/m². Of that, +0.01 comes from the electrons with the atoms held, and −0.25 from the atoms' shifts, to which the vibration at 443 cm⁻¹ (89% O and 11% Sn, by kinetic energy) gives −0.44.", "A plate's most nearly longitudinal thickness vibration has a coupling k² of up to 0.3%, with the plate's normal along any direction 34° from c. Along it, the static permittivity with the cell held is 11.1, and the stiffness against stretching is 164 GPa. A shear thickness vibration's k² is up to 0.9%, with the normal along any direction normal to c. Its motion is along (x, y, z) = (0.00, 0.00, 1.00) if the normal lies along x, with an e of 0.15 C/m² in size and a stiffness at zero field of 29.6 GPa. The static permittivity along that normal is 10.5.", "In a film that its substrate holds in the plane, the transverse coefficient e₃₁,f, which is the charge on its faces for a stretch in the plane, is up to 0.15 C/m² in size, with the film's normal along any direction 60° from c. With that normal, e₃₁,f is +0.15 C/m² for a stretch along (x, y, z) = (−0.50, 0.00, 0.87) if the normal lies between x and z, against +0.02 for one across that. Of the +0.15, +0.06 comes from the electrons with the atoms held, and +0.09 from the atoms' shifts, to which the vibration at 443 cm⁻¹ (89% O and 11% Sn, by kinetic energy) gives +0.78. The harvesting figure e₃₁,f²/ε is up to 0.25 GPa, with the normal along any direction 60° from c, where the film's relative permittivity is 10.8.", "In size, the largest longitudinal d is 2.3 pC/N, along any direction 51° from c. The largest voltage coefficient g of a plate with electrodes on its faces, which is d over the free crystal's permittivity, both along its normal, is 23.7 mV m/N, along any direction 52° from c. The largest shear coefficient of any cut is 5.2 pC/N in size, with the field along any direction normal to c, and the shear in a plane that contains the field. The hydrostatic coefficient, which is the polarisation that an equal pressure on all sides gives, is 1.4 pC/N in size. For a field along the polar axis, in whichever sense gives the larger result, the least of the three principal strain coefficients is 0.3 pC/N. That is no further from zero than its error of 0.8 pC/N, so its sign isn't settled.", "The remaining notes are on the crystal's structure and ground state.", "Learned potentials relaxed some other structures of this formula and put them higher, and DFT didn't calculate them, so one may still be lower."]}, "run_times": {"this_property": ["r²SCAN DFPT Γ-point phonons, permittivity and Born charges with their ground state (26 atoms, 75 k-points, further k-points of its own for the field's response): 84 s on 16 vCPUs (AMD EPYC).", "r²SCAN single point with Berry-phase polarisation, 5 runs (26 atoms, 48 k-points): 16 to 47 s each on 4 vCPUs (Intel Xeon), summing to 2.2 min.", "Together these used 31 vCPU-minutes."]}}